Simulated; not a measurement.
{"formula": "YNi4Au8", "space_group": "I4/mmm", "property": "electric field gradients and quadrupole couplings", "method": {"name": "r²SCAN", "program": "our DFT code", "known_error": "These runs use our DFT code's usual PAW data, as the ground state did."}, "notes": ["The gradients are for atoms at rest. Vzz is the tensor's principal value of largest size. A coupling is the size of eQVzz/h, for the isotope's tabulated quadrupole moment Q (Stone, IAEA, INDC(NDS)-0833, 2021). A site's number counts its element's sites in the structure's order.", "Spin–orbit coupling is left out, which can move the gradients at and beside Au. In our tests it moved some heavy elements' by next to nothing, and Bi's in Bi₂Se₃ by over half."], "caution": "Some of these results are doubtful; see the notes after them.", "structure": {"cell": {"a": 8.967, "c": 5.243}, "sites": [["Y", "2a", 0, 0, 0], ["Ni", "8f", 0.25, 0.25, 0.25], ["Au", "8i", 0.3312, 0, 0], ["Au", "8j", 0.28, 0.5, 0]], "relaxed_in": "r²SCAN", "starting_structure": "a calculated one from the Alexandria database"}, "values": {"sites": {"Y": {"Vzz_1e21_V_per_m2": 3.29, "asymmetry": 0.01}, "Ni": {"Vzz_1e21_V_per_m2": -3.11, "asymmetry": 0.07, "isotope": "61Ni", "quadrupole_coupling_size_MHz": 12.2, "highest_NQR_line_MHz": 6.09}, "Au1": {"Vzz_1e21_V_per_m2": 18.3, "asymmetry": 0.44, "Vzz_axis": "at right angles to c (towards a neighbouring Y)", "isotope": "197Au", "quadrupole_coupling_size_MHz": 242, "highest_NQR_line_MHz": 125}, "Au2": {"Vzz_1e21_V_per_m2": -18.1, "asymmetry": 0.39, "Vzz_axis": "at right angles to c", "isotope": "197Au", "quadrupole_coupling_size_MHz": 239, "highest_NQR_line_MHz": 123}}}, "ground_state": {"method": "r²SCAN", "program": "our DFT code", "energy_above_hull_meV_per_atom": 41, "magnetic_order": "antiferromagnetic", "kind_of_order_is_decided_in_this_method": false}, "notes_on_the_results": {"notes": ["By Löwdin's projections in our DFT code, Au1's d orbitals hold 9.72 electrons, and dxy + dx²−y² − (dxz + dyz)/2 − dz² is 0.00, with z along the axis of Vzz; Au2's d orbitals hold 9.70 electrons, and dxy + dx²−y² − (dxz + dyz)/2 − dz² is +0.03, with z along the axis of Vzz. These counts move charge from anions to cations, so they compare only between sites with like neighbours, and to about 0.03 electron. A positive imbalance makes Vzz more positive, but uneven p orbitals, which aren't counted, often outweigh it.", "The gradient at Au1 and Au2 is less sure than the known error says. Those of linear gold(I) were 11 to 38% too small, and those of square-planar gold(III) up to 1.9 mm/s off, most of all where the measured one is near zero.", "The gradient at Ni is less sure than the known error says. In our repeats of gradients over 0.3 × 10²¹ V/m² that passed our other checks, our DFT code's and VASP's sizes differed by over a quarter at 17 of 48 sites of Ni, against 4% of the sites of most other elements.", "At Y and Ni, a coarser mesh of k-points may change the gradient by up to a quarter, or by 0.04 × 10²¹ V/m² where it is small.", "The gradients are those of the magnetic state, whose order, uneven filling of the orbitals or slight distortion can give a site a gradient or an asymmetry that the structure's symmetry forbids. Where it makes a site's atoms differ, the largest is given. Vzz runs from −3.11 to −1.77 at Ni. An NQR line leaves out the hyperfine field of that order, which would split it.", "The remaining notes are on the crystal's structure and ground state.", "The magnetic order is undecided, since the lowest states are too close to rank with confidence. Only some starts reach its moments, and DFT often gives such a metal moments that the real one lacks, so this one's may not be real."]}, "run_times": {"this_property": ["Our DFT code, r²SCAN single point with electric field gradients (26 atoms, 240 k-points, spin-polarised): 6.8 min on 16 vCPUs (Intel Xeon).", "Our DFT code, r²SCAN single point with electric field gradients on a coarser k-mesh as a check, 3 runs (26 atoms, 128 k-points, spin-polarised): 2.5 to 3.9 min each on 16 vCPUs (Intel Xeon), summing to 9.8 min.", "Our DFT code, r²SCAN search for the lowest filling of the orbitals with electric field gradients on a coarser k-mesh as a check (26 atoms, 128 k-points, spin-polarised): 24 min on 16 vCPUs (Intel Xeon).", "Our DFT code, r²SCAN single point (26 atoms, 324 k-points, spin-polarised): 14 min on 16 vCPUs (Intel Xeon).", "Together these used 15 vCPU-hours."]}}